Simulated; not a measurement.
{"formula": "CaGa2O4", "space_group": "P2_1/c", "property": "point defect", "of": {"defect": "O vacancy", "site": ["O", "4e", 0.029, 0.5285, 0.825]}, "method": {"name": "r²SCAN supercell at one k-point, searched from several starting structures in PBEsol, corrected for its size, and set against HSE06's band edges", "program": "VASP 6.6.1, with our DFT code for the band edges and the permittivity, and pydefect 0.10.1 for the correction", "known_error": "Seven anion vacancies' levels were 0.6 eV from measured ones on average; formation energies were 0.5 eV off for Schottky and Frenkel pairs, nearly all in halides, and a like calculation of neutral oxygen vacancies was 0.8 eV off."}, "notes": ["The remaining notes are on the crystal's structure and ground state.", "The gap in r²SCAN is typically 20 to 30% too narrow, by our tests."], "caution": "Some of these results are doubtful; see the notes after them.", "structure": {"cell": {"a": 7.967, "b": 8.807, "c": 10.588, "beta": 94.86}, "sites": [["Ca", "4e", -0.0009, 0.2127, 0.1297], ["Ca", "4e", 0.4615, 0.236, 0.1468], ["Ga", "4e", 0.1749, 0.554, 0.1392], ["Ga", "4e", 0.2356, 0.059, 0.3698], ["Ga", "4e", 0.2898, 0.6096, 0.6177], ["Ga", "4e", 0.3011, 0.0951, 0.8907], ["O", "4e", 0.029, 0.5285, 0.825], ["O", "4e", 0.1362, 0.7426, 0.0702], ["O", "4e", 0.2085, 0.0703, 0.044], ["O", "4e", 0.2317, 0.2454, 0.2856], ["O", "4e", 0.2753, 0.0848, 0.5411], ["O", "4e", 0.2752, 0.587, 0.303], ["O", "4e", 0.3723, 0.5633, 0.7819], ["O", "4e", 0.4871, 0.6639, 0.5525]], "relaxed_in": "r²SCAN", "starting_structure": "a measured one from the Crystallography Open Database"}, "values": {"host_band_gap_eV": 4.88, "stable_charges": [2, 0], "further_charges_may_be_stable": true, "transition_levels": [{"charges": "+2/0", "above_valence_band_eV": 2.71, "below_conduction_band_eV": 2.17}], "formation_energy_with_fermi_level_at_valence_band_top_eV": {"+2": -4.67, "+1": -1.52, "0": 0.75}, "formation_energy_with_fermi_level_in_mid_gap_eV": 0.21, "growth_for_these_energies": {"favours_the_defect": "most", "chemical_potentials_from_elements_at_0_K_eV": {"O": -3.4}, "in_equilibrium_with": ["solid CaGa₄O₇ from the Materials Project", "solid Ca₃Ga₄O₉ from the Materials Project", "solid GaO from our own calculations"]}, "opposite_growth": {"chemical_potentials_from_elements_at_0_K_eV": {"O": -1.1}, "in_equilibrium_with": ["O₂ gas at 1000 K and 1 bar"], "adds_to_formation_energy_eV": 2.29}, "capture_of_a_carrier": {"charge_before": 1, "captures": "electron", "zero_phonon_line_eV": 2.61, "relaxation_energy_eV": 1.42, "mean_phonon_energy_meV": 50, "huang_rhys_factor": 28.5, "classical_barrier_to_nonradiative_capture_eV": 0.25, "emission_peak_if_radiative_eV": 1.2, "emission_width_at_300_K_eV": 0.72}}, "ground_state": {"method": "r²SCAN", "program": "our DFT code", "energy_above_hull_meV_per_atom": 1, "magnetic_order": "none"}, "notes_on_the_results": {"notes": ["Charges from +2 to 0 were calculated, in a supercell of 112 atoms whose images lie 11.9 Å apart. There, at one mean-value k-point, away from Γ, VASP relaxed ten defect structures with PBEsol, and then, with r²SCAN, the best at each charge that the defect held. A relaxation stops, often at its first step in the second functional, once it is predicted to gain under 4 meV more in the first or 8 meV in the second, and that gain is counted. One that runs out of steps may have up to 50 meV left. The size correction (after Kumagai and Oba) uses a static permittivity of 9.2 to 11.5 by axis. Of three sites it is on the one that is lowest at a charge of +2, by 0.39 and 1.08 eV in PBEsol. Its other charges were started only there, and on another site its levels may differ. Of the eight sites that O has, only three were calculated.", "Aligned by the mean electrostatic potential, HSE06's valence-band top lies 0.77 eV below r²SCAN's, and its conduction-band bottom 0.35 eV above r²SCAN's, whose gap is 3.76 eV with the supercell's settings. Unless it is said below, a deep level stays put while those edges move, so its depth changes by that edge's shift.", "The level (+2/0) takes more than one electron at once (negative U), and there the charge +1 lies 0.44 eV higher.", "At a charge of +2, one Ga atom nearby moves 1.2 Å away from the site, and then has 4 O at 1.81 to 2.03 Å, while one other Ga atom moves 0.9 Å away from the site. At a charge of 0, its 2 nearest Ga (at first 1.85 Å away) move about 0.35 Å inwards.", "These energies put the crystal 1 meV per atom above its competing phases of other formulas, which is within the functional's error, so it is taken as level with them, which narrows the chemical potentials' range or fixes them.", "At a charge of +1 the defect can capture an electron from the conduction-band bottom, which frees 2.61 eV. The atoms then move, by 3.9 amu^½ Å in mass-weighted distance, and give 1.42 eV to phonons, so the emission peaks at 1.20 eV. Of that relaxation, 0.36 eV is the correction for the cell's size, mostly for the ions' polarisation beyond it. The motion and its forces are only those within the cell. By the forces that set off that motion, the phonons' mean energy is 50 meV, and so the Huang–Rhys factor is 29. That makes the band 0.62 eV wide at half its height in the cold, and 0.72 eV at 300 K. The two states' parabolas cross 0.25 eV up, which is the classical barrier to capture without light. Any error in HSE06's gap passes into these energies. This capture is at the level (+1/0), 2.27 eV above the valence-band top and 2.61 eV below the conduction-band bottom. That isn't among the levels above, since the state at a charge of +1 misses being stable by 0.44 eV where it comes nearest. In that state, with one unpaired electron and 85% of the atoms' spin on two Ga and five O, its 2 nearest Ga (at first 1.85 Å away) move about 0.15 Å inwards. Stiff modes rule the phonons' mean energy, so the Huang–Rhys factor is a lower bound. In our tests in GaN, this method's emission peaks were 0.15 to 0.9 eV too low.", "No run was made at a negative charge, since the search stops where PBEsol shows no level of the defect's own for more electrons, so such a state isn't ruled out.", "O₂ is taken as no richer than at 1000 K and 1 bar, and all else is at 0 K. With the Fermi level less than 2.34 eV above the valence-band top its energy is below zero, so it would form until it had pushed the Fermi level back.", "Only the nearest neighbours are listed, so longer bonds may be left out. HSE06 often makes so wide a gap too narrow, by a few tenths of an eV or, in the widest, by over 2 eV, so levels may lie further from one edge or both than is given, and one just inside the true gap may be missed. The edges' error also passes into the formation energies of charged states, and of those with a shallow or localised carrier.", "Another form of this crystal is 3 meV per atom lower, so this one may be unstable to a distortion that this supercell can't hold."]}, "run_times": {"this_property": ["Our DFT code, r²SCAN single point (56 atoms, 18 k-points): 14 s on 16 vCPUs (AMD EPYC).", "Our DFT code, HSE06 single point (56 atoms, 8 k-points): 2.6 min on 32 vCPUs (AMD EPYC).", "Our DFT code, r²SCAN single point with band energies (56 atoms, 36 k-points, bands at 4 k-points): 22 s on 16 vCPUs (AMD EPYC).", "Our DFT code, r²SCAN DFPT Γ-point phonons, permittivity and Born charges with their ground state (56 atoms, 18 k-points, further k-points of its own for the field's response): 12 min on 16 vCPUs (AMD EPYC).", "pydefect, finite-size charge corrections, 9 runs: 2 to 3 s each on 4 vCPUs, summing to 22 s.", "Its runs, timed or not, include those on the perfect crystal, and any on an element, but not those behind its hull of competing phases."]}}